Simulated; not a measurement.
{"formula": "Ti6In2CO", "space_group": "Fm-3m", "property": "magnetic ground state among collinear orders", "method": {"name": "r²SCAN", "program": "dft", "known_error": "On metals with no moment on V to Ni or in an f shell in our tests, it told rightly whether a magnet has a net moment or is an antiferromagnet in 4 of 7, gave moments to 7 of 18 that have no magnetic order, and made weak magnets' moments several times too large. Its competing phases and elements may have used any of our builds. Put on one zero, their energies agreed within 0.13 meV per atom in nine of ten, but about one magnetic run in fifty ended in another state."}, "notes": ["The moments are spins alone, and a site's is that within a sphere whose radius is about 0.4 of its atom's shortest bond."], "caution": "Some of these results are doubtful; see the notes after them.", "structure": {"cell": {"a": 8.44}, "sites": [["Ti", "24e", 0.2495, 0, 0], ["In", "8c", 0.25, 0.25, 0.25], ["C", "4a", 0, 0, 0], ["O", "4b", 0.5, 0.5, 0.5]], "relaxed_in": "r²SCAN", "starting_structure": "a calculated one from the Alexandria database"}, "values": {"magnetic_order": "antiferromagnetic", "kind_of_order_is_decided_in_this_method": true, "net_moment_μB_per_formula_unit": 0.0, "site_moments_μB": {"Ti": [0.46, -0.46, 0.37, -0.37]}, "list_of_orders": [{"order": "parallel spins", "energy_meV_per_magnetic_atom": 0}, {"order": "spins opposed in none of the Ti–Ti pairs at 2.98 Å, half at 2.99 Å and all of the bridged Ti–Ti pairs at 4.23 Å", "energy_meV_per_magnetic_atom": 3.2}, {"order": "spins opposed in none of the Ti–Ti pairs at 2.98 Å, 2/3 at 2.99 Å and none of the bridged Ti–Ti pairs at 4.23 Å", "energy_meV_per_magnetic_atom": 4.0}, {"order": "the ground state's order (spins opposed in 1/3 of the Ti–Ti pairs at 2.98 Å, 1/3 at 2.99 Å and 1/3 of the bridged Ti–Ti pairs at 4.23 Å)", "energy_meV_per_magnetic_atom": 4.5}]}, "ground_state": {"method": "r²SCAN", "program": "dft", "energy_above_hull_meV_per_atom": 56}, "notes_on_the_results": {"notes": ["By their coarse meshes of k-points, the list's energies can be several meV off.", "Spins are opposed in 1/3 of the Ti–Ti pairs at 2.98 Å and in 1/3 at 4.22 Å. The spins form (100) layers 2.1 Å apart, two up and two down. The pairs that O bridges at over 140° are Ti–O–Ti at 4.23 Å (180°), 1/3 opposed. DFT often gives a metal weak moments that the real one lacks, so this one's may not be real.", "This is the lowest state found from 14 collinear starts. The list's distances and energies, per Ti, are from rougher runs with fewer k-points, on the structure relaxed from parallel spins. With the two compared states relaxed and with the full k-points, this state lies 4.2 meV per Ti below parallel spins. The list leaves out further states, from +7.3 up.", "In its magnetic order, a distortion strains the crystal by up to 2.4% and shifts atoms by up to 0.04 Å, which is averaged out in the structure that is given."]}}